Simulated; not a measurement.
{"formula": "AgTaS3", "space_group": "Cmcm", "property": "point defect", "of": {"defect": "Cl on S's site", "site": ["S", "4c", 0, 0.8962, 0.25]}, "method": {"name": "r²SCAN supercell at one k-point, searched from several starting structures in PBEsol, corrected for its size, and set against HSE06's band edges", "program": "VASP 6.6.1, with our DFT code for the band edges and the permittivity, and pydefect 0.10.1 for the correction", "known_error": "Twenty donors' levels were 0.15 eV from measured ones on average, but the seven deeper than 0.1 eV were 0.4 off and the worst 1.4; formation energies were 0.5 eV off for Schottky and Frenkel pairs, nearly all in halides, and a like calculation of neutral oxygen vacancies was 0.8 eV off; those tests had no host whose gap r²SCAN closes."}, "notes": ["Cl₂ is taken as no richer than at 1000 K and 1 bar, and all else is at 0 K.", "The values leave out spin–orbit coupling.", "The remaining notes are on the crystal's structure and ground state.", "A real form can lie above another if it is made at high pressure or temperature. DFT can also misrank two forms, as r²SCAN puts rutile above anatase, and hcp Co above bcc.", "r²SCAN puts Cu's and Ag's filled d levels too high, so such a compound's gap is typically 0.6 to 1.1 eV too narrow, and can close."], "caution": "Some of these results are doubtful; see the notes after them.", "structure": {"cell": {"a": 3.387, "b": 14.139, "c": 7.781}, "sites": [["Ag", "4a", 0, 0, 0], ["Ta", "4c", 0, 0.2627, 0.25], ["S", "4c", 0, 0.8962, 0.25], ["S", "8f", 0, 0.3266, 0.5707]], "relaxed_in": "r²SCAN", "starting_structure": "a measured one from the Crystallography Open Database"}, "values": {"host_band_gap_eV": 0.39, "stable_charges": [1, 0], "transition_levels": [{"charges": "+1/0", "above_valence_band_eV": 0.36, "below_conduction_band_eV": 0.03, "kind": "shallow donor"}], "formation_energy_with_fermi_level_at_valence_band_top_eV": {"+1": 0.83, "0": 1.19}, "formation_energy_with_fermi_level_in_mid_gap_eV": 1.02, "growth_for_these_energies": {"favours_the_defect": "most", "chemical_potentials_from_elements_at_0_K_eV": {"Cl": -1.27, "S": -0.18}, "in_equilibrium_with": ["solid TaS₃", "solid AgTa₄S₈ (structure by analogy)", "solid Ag₃TaS₄ (structure by analogy)", "solid TaCl₅ from the Materials Project"]}}, "ground_state": {"method": "r²SCAN", "program": "our DFT code", "energy_above_hull_meV_per_atom": 11, "magnetic_order": "none"}, "notes_on_the_results": {"notes": ["Charges from +1 to −1 were calculated, in a supercell of 50 atoms whose images lie 10.3 Å apart. There, at one mean-value k-point, away from Γ, VASP relaxed eleven defect structures with PBEsol, and then, with r²SCAN, the best at each charge that the defect held. A relaxation stops, often at its first step in the second functional, once it is predicted to gain under 4 meV more in the first or 8 meV in the second, and that gain is counted. One that runs out of steps may have up to 50 meV left. The size correction (after Kumagai and Oba) uses a static permittivity of 12 to 20 by axis, from our DFT code's perturbation theory with r²SCAN. That functional gives this crystal next to no gap, so the permittivity is a rough one, from a coarse k-mesh that avoids the points of high symmetry, and with the response to a field in HSE06. Of two sites it is on the one that is lowest at a charge of +1, by 0.24 eV in PBEsol. Its other charges were started only there, and on another site its levels may differ.", "Aligned by the mean electrostatic potential, HSE06's valence-band top lies 0.32 eV below r²SCAN's, and its conduction-band bottom 0.07 eV above r²SCAN's, whose gap is 0.00 eV with the supercell's settings. Since its bands meet or nearly do, r²SCAN's edges needn't be the same states as HSE06's, so whatever rests on them is rough. Unless it is said below, a deep level stays put while those edges move, so its depth changes by that edge's shift.", "The level (+1/0) is shallow: no deeper state of its electron was found by a search that began in PBEsol, and a hydrogen-like model with a calculated band mass of 0.47 free-electron masses binds it by roughly 0.027 eV.", "At a charge of +1, it has 2 Ta at 2.57 Å, where S had 2 Ag at 2.44 Å and 2 Ta at 2.54 Å (of which 2 Ag are now 3.33 to 3.36 Å away), and 2 Ag atoms have moved 1.5 to 1.6 Å off their sites.", "At a charge of −1 the extra electrons spread widely from each of the search's usual starting structures that settled in PBEsol, whose conduction band lies too low. So four distorted starting structures were relaxed again at a k-point where that band lies 0.40 eV higher. None gave a settled structure with those electrons localised in the gap. A DX centre isn't ruled out.", "With so narrow a gap in r²SCAN the bands are far from parabolic, so the band mass is rough, and so is a shallow level's depth. Only the nearest neighbours are listed, so longer bonds may be left out.", "The remaining notes are on the crystal's structure and ground state.", "The crystal lies 11 meV per atom above another structure of this formula, one from our own calculations in space group P-1."]}, "run_times": {"this_property": ["Our DFT code, r²SCAN single point (10 atoms, 60 k-points): 10 s on 4 vCPUs (Intel Xeon).", "Our DFT code, HSE06 single point with band energies, 2 runs (10 atoms, 80 k-points): 31 s (bands at 1 k-point) and 58 s (bands at 6 k-points) on 16 vCPUs (AMD EPYC).", "Our DFT code, HSE06 single point (10 atoms, 80 k-points): 23 s on 16 vCPUs (AMD EPYC).", "Our DFT code, r²SCAN single point with band energies (10 atoms, 108 k-points, bands at 4 k-points): 14 s on 4 vCPUs (Intel Xeon).", "Our DFT code, r²SCAN DFPT permittivity and Born charges with their ground state, stopped by an error (10 atoms, 60 k-points): 3.4 min on 16 vCPUs (Intel Xeon).", "Our DFT code, HSE06 DFPT permittivity and Born charges with their ground state (10 atoms, 60 k-points): 7.6 min on 32 vCPUs (AMD EPYC).", "Our DFT code, r²SCAN DFPT Γ-point phonons with their ground state (10 atoms, 60 k-points): 8.9 min on 16 vCPUs (Intel Xeon).", "pydefect, finite-size charge corrections, 10 runs: 1 to 2 s each on 4 vCPUs, summing to 19 s.", "Its runs, timed or not, include those on the perfect crystal, and any on an element, but not those behind its hull of competing phases."]}}